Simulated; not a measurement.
{"formula": "IrPSe", "space_group": "Pca2_1", "property": "refractive index and optical absorption", "method": {"name": "r²SCAN by independent particles, moved to HSE06's gap, without excitons, local fields, phonons or spin–orbit coupling", "program": "dft", "known_error": "In our tests on 54 crystals with direct gaps over 1.2 eV, it missed the refractive index measured below the gap by 3% on average, while Abbe numbers were about a quarter too high, and absorption near the edge was often only half the measured."}, "notes": ["The onsets share the error of HSE06's gap. In our tests on nine compounds of Pd, Pt or Ir without moments, none an oxide, fluoride or chloride, HSE06 missed the measured gap by 0.3 eV on average, either way.", "Coordinates of k are in the reciprocal axes of the conventional cell.", "The remaining notes are on the crystal's structure and ground state.", "The gap in r²SCAN is typically 20 to 30% too narrow, by our tests."], "caution": "Some of these results are doubtful; see the notes after them.", "values": {"refractive_index_at_long_wavelengths": 3.59, "electronic_permittivity": 12.9, "refractive_index_at_589_nm": 3.99, "refractive_index_at_589_nm_by_polarisation": {"along a": 3.96, "along b": 4.07, "along c": 3.94}, "birefringence_at_long_wavelengths": 0.073, "birefringence_at_589_nm": 0.136, "abbe_number": null, "onset_of_direct_absorption_at_1_per_μm_eV": 2.85, "onset_above_band_gap_eV": 0.73, "onset_of_direct_absorption_at_10_per_μm_eV": 2.94, "direct_absorption_at_589_nm_per_μm": 0, "efficiency_of_an_ideal_solar_cell_0.5_μm_thick_by_direct_absorption_percent": 4.4}, "structure": {"cell": {"a": 5.826, "b": 5.873, "c": 5.805}, "sites": [["Ir", "4a", 0.0155, 0.2309, 0], ["P", "4a", 0.1163, 0.1258, 0.3775], ["Se", "4a", 0.1135, 0.6405, 0.1059]], "relaxed_in": "r²SCAN", "starting_structure": "a calculated one from the Open Quantum Materials Database"}, "ground_state": {"method": "r²SCAN", "program": "dft", "energy_above_hull_meV_per_atom": 0, "magnetic_order": "none"}, "notes_on_the_results": {"notes": ["Every transition is moved up by 0.57 eV, which makes the least direct gap 2.85 eV, as in HSE06. The band gap in HSE06 is 2.12 eV, and without phonons nothing is absorbed between the two.", "The transition across r²SCAN's least direct gap, at a point near k = (0.3, 0.5, 0), is allowed: its Kane energy 2|p|²/m is 1.41 eV, as a mean over polarisations (0.00 along a, 4.2 along b and 0.00 along c).", "The polarisations' onsets lie close together: their spread, from where one reaches 1 per μm to where all do, is 0.06 eV.", "Up to 10 eV, the mean ε₂, smoothed, has a peak of 22 at 4.0 eV.", "The mean index rises by 0.4152 from 656 to 486 nm, for an Abbe number of 7.2, which doesn't count, since with phonons the crystal would absorb some of that light across its indirect gap.", "Sunlight (AM1.5G) offers 12.1 mA/cm² above the band gap of 2.12 eV, of which a film 500 nm thick on a mirror, with no reflection at its front, absorbs 2.7 by direct transitions. With only the radiative loss of a perfect absorber with that gap, a film's efficiency would be 4.4%. With so indirect a gap a real film also absorbs with a phonon's help, as silicon does, and could be far more efficient.", "Spin–orbit coupling, which is left out, narrows the least direct gap by 0.13 eV, and may move the onsets by as much."]}, "run_times": {"this_property": ["HSE06 single point with band energies (12 atoms, 54 k-points, bands at 10 k-points): 51 s on 16 vCPUs (AMD EPYC).", "r²SCAN single point with independent-particle optics, 2 runs (12 atoms, 96 k-points): 26 s (1 k-point for the optics, 39 empty bands) and 7.9 min (61 empty bands) on 4 vCPUs (AMD EPYC).", "Together these used 47 vCPU-minutes."]}}